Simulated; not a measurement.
{"formula": "Tl3HBr4", "space_group": "Pmn2_1", "property": "Bader charges", "method": {"name": "r²SCAN+rVV10, with Bader's analysis of the density", "program": "our DFT code", "known_error": "In our tests on over 100 crystals, our DFT code's and VASP's mean charges of an element differed by 0.01 e in the median, and by about 0.3 e at most, in perchlorates, where our DFT code's match a calculation with all the electrons."}, "notes": ["Sites are numbered by element in the order of the structure's list, and are given only where an element's atoms differ by 0.05 e or more.", "A Bader charge is not an oxidation state: in a salt it's usually smaller, and in an alloy it also counts how the atoms share the space.", "Our own script averages the atoms' charges, and gives any maximum of the density on a bond between two like atoms of a non-metal or metalloid to those atoms.", "The values leave out spin–orbit coupling.", "The remaining notes are on the crystal's structure and ground state.", "Without spin–orbit coupling, the gap in r²SCAN+rVV10 of a halide of Tl or Pb is typically about 10% too narrow.", "With spin–orbit coupling a gap in r²SCAN+rVV10 is usually too narrow, so it needn't be nearer the real one than the gap without."], "caution": "The crystal's structure or ground state is in some doubt; see the notes after the results.", "values": {"mean_charges_e": {"Tl": 0.66, "H": 0.29, "Br": -0.57}, "charges_of_unlike_sites_e": {"Br1": -0.63, "Br2": -0.63, "Br3": -0.5}, "mean_basin_volumes_Å3": {"Tl": 31.7, "H": 3.8, "Br": 36.3}}, "structure": {"cell": {"a": 9.857, "b": 6.528, "c": 7.583}, "sites": [["Tl", "2a", 0, 0.0404, 0], ["Tl", "4b", 0.2515, 0.3689, 0.4811], ["H", "2a", 0, 0.8599, 0.5318], ["Br", "2a", 0, 0.3845, 0.7459], ["Br", "2a", 0, 0.4195, 0.2343], ["Br", "4b", 0.1722, 0.8606, 0.5357]], "relaxed_in": "r²SCAN+rVV10", "starting_structure": "a calculated one from the Alexandria database"}, "ground_state": {"method": "r²SCAN+rVV10", "program": "our DFT code", "energy_above_hull_meV_per_atom": 50, "magnetic_order": "none"}, "notes_on_the_results": {"notes": ["The remaining notes are on the crystal's structure and ground state.", "The crystal's relaxation moved far from the starting structure."]}, "run_times": {"this_property": ["Our DFT code, r²SCAN+rVV10 single point with Bader charges (16 atoms, 80 k-points): 16 s on 16 vCPUs (Intel Xeon)."]}}